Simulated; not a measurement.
{"compound": "Ga(MeCN)Cl3", "formula": "C2H3Cl3GaN", "g_per_mol": 217.1, "ligands_with_charges_guessed_from_their_bond_lengths": {"MeCN": "CC#N, bound by 1 N", "Cl": "[Cl-], bound by 1 Cl"}, "crystal": "The start is a measured structure (at 173 K, Markus Schaffrath et al., 2007, doi:10.1107/S1600536807043516; COD 2216152). As it's used here, it's in Pnma and is made of molecules, with 4 C2H3Cl3GaN in a primitive cell.", "method": "Plane-wave PAW DFT in VASP 6.6.1, at 520 eV, without spin–orbit coupling. rev-vdW-DF2 relaxed the crystal, with its cell and in its starting symmetry unless a mode at Γ proved clearly unstable, and the free molecule. r²SCAN-D4, r²SCAN+rVV10 and, in all but the dearest crystals, PBE0-D4 are single points on those structures. The compound is taken to stay this crystal and to evaporate whole: melting, other crystal forms, the loss of a ligand and decomposition weren't calculated, so a value doesn't show that it can be sublimed. Each molecule is in a cube that keeps it over 9 Å from its images, with a dipole correction. The crystal's k-mesh is 2×2×2 for its energies, in a primitive cell of 7.3×9.1×11.0 Å. PBE0's exact exchange is cut off at 7 Å in both phases. No larger or smaller molecule was tried in the vapour. Every method shares rev-vdW-DF2's harmonic vibrations. The crystal has no thermal expansion or disorder, which overstates the entropy of sublimation and the pressure. The gas is ideal, with one conformer and any mirror image. Above its melting point the real pressure is the liquid's, which is lower. The vibrations come from finite differences, of 0.007 Å in the gas and 0.015 Å in the crystal, in a cell of 80 atoms at one k-point, with Phonopy and no dipole–dipole correction. Imaginary modes count as real, and none as under 8 cm⁻¹. By our own approximation, each group that can turn has a weak further spring, so that its entropy tends to a free rotor's and doesn't grow without limit.", "known_errors": ["In a check against measurements, rev-vdW-DF2 met our marks for enthalpies and temperatures, but missed our mark for changes between like compounds. They're mostly halides, carbonyls, cyclopentadienyls and β-diketonates, with no amide or alkoxide. Some vibrations, single points and gases' shapes were redone after its first scores.", "On 69 measured crystals the enthalpy's mean error was 13% in rev-vdW-DF2, 13% in r²SCAN-D4, 19% in r²SCAN+rVV10 and 11% in PBE0-D4, with biases of +8%, +3%, +17% and +3%. Part of that is the measurements', as two of one compound differ by 13% on average, in the 39 that have several. In rev-vdW-DF2 the change between 92 like pairs was off by 14 kJ/mol (81% of its mean size), with the right sign in 40 of the 53 changes of 10 kJ/mol or more.", "On 29, the kelvins at which a measured pressure is reached were off by 8%, 12%, 8% and 12%, in that order of methods, and the pressures by a mean 1.0, 1.6, 1.0 and 1.7 powers of ten. For the 16 metal-organics, hypothetical packings included, log10 of the calculated pressure over the measured one averaged +1.2, +1.9, +0.1 and +2.4, and 9 M(acac)3's entropies of sublimation were 12 to 20% too high, which r²SCAN+rVV10's high enthalpies offset.", "Hypothetical packings were off by 24% in 25 enthalpies and 15% in 6 temperatures, in rev-vdW-DF2. The worst temperature, ZrBr4's, was off by -44%.", "A second DFT program, our DFT code, repeated 44 early crystals' static energies on the same structures. It differed by a mean 1.5% in r²SCAN+rVV10, but was always lower in rev-vdW-DF2: by 4 to 7% for compounds with carbon, and by up to 18% for halides.", "In small crystals, 680 eV (six tested) or finer grids (five) moved the static energies by 0.6% at most. Another 3 Å on the least vacuum and the mesh's least repeat (eleven) moved them by up to 0.3%, or 2% in SbI3. A larger cell for the vibrations moved six crystals' entropies by up to 1.6%, and their lowest optical modes by up to 7%, but in 39 whose first cell had forces of over 0.04 eV/Å it moved the entropy by up to 6%, and in 17 of those a low mode by 10 to 58%. ", "For a random 30 early molecules of over 35 atoms, a longer search of the gas's shapes, from another seed, gained at most 0.6 kJ/mol (0.3% of the static energy). "], "spin": {"net_unpaired_electrons": "0", "about": "No other spin of the crystal's own molecule was calculated."}, "sublimation": [{"change": "Ga(MeCN)Cl3, crystal → Ga(MeCN)Cl3, gas", "static_energy_kJ_per_mol": {"rev-vdW-DF2": 112.0, "r²SCAN-D4": 113.3, "r²SCAN+rVV10": 118.3, "PBE0-D4": 119.6, "range": "7.6 kJ/mol, 7% of their mean size"}, "enthalpy_at_298_K_kJ_per_mol": {"rev-vdW-DF2": 107.3, "r²SCAN-D4": 108.5, "r²SCAN+rVV10": 113.6, "PBE0-D4": 114.8, "range": "7.5 kJ/mol, 7% of their mean size"}, "entropy_at_298_K_and_1_bar_J_per_mol_K": 192, "zero_point_change_kJ_per_mol": -2.2}], "vapour_pressure_over_the_crystal": {"°C": [25, 125, 175, 225], "log10_Pa": {"r²SCAN-D4": [-4.0, 0.7, 2.3, 3.5], "r²SCAN+rVV10": [-4.9, 0.1, 1.7, 3.0], "PBE0-D4": [-5.1, -0.1, 1.6, 2.9]}, "K_at_which_it_is_133_Pa_(1_Torr)": {"rev-vdW-DF2": 437, "r²SCAN-D4": 442, "r²SCAN+rVV10": 463, "PBE0-D4": 468, "range": "31 K, 7% of their mean size"}}, "parts_of_the_first_static_energy_kJ_per_mol": {"parting_the_rigid_molecules_in_rev-vdW-DF2": 120.2, "their_relaxing_in_the_gas_in_rev-vdW-DF2": -8.2, "the_D4_term_of_r²SCAN-D4": 36.2, "the_D4_term_of_PBE0-D4": 72.1}, "in_rev-vdW-DF2": {"mean_bonds_Å": {"measured": {"Ga–Cl": 2.141, "Ga–N": 1.968}, "relaxed_crystal": {"Ga–Cl": 2.168, "Ga–N": 1.969}, "gas": {"Ga–Cl": 2.154, "Ga–N": 2.075}}, "crystal": {"stability": "In its first symmetry it had an imaginary mode at Γ, so it was pushed along that and relaxed again. That lowered it by 0.3 kJ/mol, and every value is of this lower form, of which the measured one may be an average.", "density_g_per_cm3": 1.969, "short_contacts_between_molecules_Å": {"Cl···H": 2.8, "Cl···Cl": 3.58, "Cl···C": 3.54, "Ga···C": 4.18}, "lowest_optical_modes_at_Γ_cm-1": "14 26 30 32 34 37 40 41 41 43 45 48", "space_group": "P2_1/c", "hall_symbol": "-P 2ybc", "cell_Å_and_degrees": [7.295, 9.13, 13.194, 90.0, 123.558, 90.0], "fractional_sites": "Ga 0.6032 0.4105 0.8538; Cl 0.7572 0.2499 0.9990; Cl 0.7319 0.4072 0.7399; Cl 0.2471 0.4092 0.7532; N 0.6922 0.6009 0.9378; C 0.7412 0.7120 0.9885; C 0.8015 0.8495 0.0513; H 0.7957 0.9356 0.9911; H 0.9688 0.8413 0.1341; H 0.6848 0.8759 0.0770"}, "gas": {"Ga(MeCN)Cl3": {"search": "The learned potential OrbMol-v2 relaxed 16 shaken starts, with any groups turned, and no other isomer tried. DFT relaxed the shape that it has in the crystal's start, and the potential's lowest. They ended within 0.3 kJ/mol.", "ligand_atoms_at_bonding_distance": "Ga has 3 Cl and 1 N", "dipole_D": 9.61, "symmetry_within_0.3_Å": {"symmetry_number": 3}, "lowest_modes_cm-1": "31 31 39 111 111 133 175 175 227 344 387 387", "structure_Å": "Ga -0.321 -0.208 0.231; Cl 0.867 -1.349 1.619; Cl -1.292 -1.310 -1.344; Cl -1.392 1.479 1.034; N 1.169 0.759 -0.841; C 1.998 1.298 -1.439; C 3.035 1.971 -2.185; H 2.917 3.059 -2.085; H 2.966 1.696 -3.248; H 4.021 1.676 -1.799"}}}, "run_times": ["r²SCAN single point on a molecule, to choose its spin, in VASP (10 atoms): 44 s on 16 vCPUs (AMD EPYC).", "rev-vdW-DF2 relaxation of a crystal and its cell in VASP, 2 runs (40 atoms): 133 to 146 s each on 16 vCPUs (AMD EPYC, Intel Xeon).", "rev-vdW-DF2 force constants of a crystal by finite differences in VASP, 2 runs (80 atoms): 1,138 to 2,411 s each on 16 vCPUs (AMD EPYC).", "phonons and free energies from the force constants, in Phonopy, 2 runs (40 atoms): 3 s each on 4 vCPUs (AMD EPYC, Intel Xeon).", "single points on a crystal, up to r²SCAN+rVV10, in VASP (40 atoms): 211 s on 16 vCPUs (AMD EPYC).", "single points on a crystal, up to PBE0, in VASP (40 atoms): 863 s on 16 vCPUs (AMD EPYC).", "rev-vdW-DF2 single point on a molecule in its crystal's shape, in VASP (10 atoms): 71 s on 16 vCPUs (AMD EPYC).", "a search of a molecule's shapes, with the learned potential OrbMol-v2 (10 atoms): 15 s on 8 vCPUs (AMD EPYC).", "rev-vdW-DF2 relaxation of a molecule in VASP, 2 runs (10 atoms): 199 to 237 s each on 16 vCPUs (AMD EPYC).", "rev-vdW-DF2 force constants of a molecule by finite differences in VASP (10 atoms): 985 s on 16 vCPUs (Intel Xeon).", "single points on a molecule, up to r²SCAN+rVV10, in VASP (10 atoms): 177 s on 16 vCPUs (AMD EPYC).", "single points on a molecule, up to PBE0, in VASP (10 atoms): 69 s on 16 vCPUs (AMD EPYC)."]}